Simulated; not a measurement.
{"property": "capture of carriers at a defect's level", "host": "monoclinic HfO₂", "formula": "HfO2", "space_group": "P2_1/c", "defect": "In on a site of Hf next to an interstitial H", "symbol": "In_Hf–H_i", "level": "(+1/0)", "series": ["Capture at the levels of In_Hf–H_i in monoclinic HfO₂", "Capture at the (+1/0) level of In_Hf in monoclinic HfO₂, alone and with a neighbouring defect", "Capture at the (+1/0) level of H_i in monoclinic HfO₂, alone and with a neighbouring defect"], "method": "Every value is calculated by DFT, and not measured, in our plane-wave PAW DFT code. Each is under its method's name: the screened hybrid HSE06; DD-r²SCAN, which is r²SCAN with a share of 1/ε∞ = 0.22 of unscreened exact exchange; the middle-range hybrid HISS; or plain r²SCAN, whose gap is too narrow. The cell has 144 sites, on r²SCAN's lattice, with one mean-value k-point and smooth cutoffs centred on 510 eV (HSE06 and HISS) and 540 eV (DD-r²SCAN and r²SCAN). Each charge's start came from a search of many sites, shapes and spins in r²SCAN and HSE06, on an earlier build. HSE06 relaxed those starts. To find two states that a downhill path joins, one charge's structure is then given the other charge and relaxed. Each method relaxed both states at those spins, and followed each along the line through the minima, with closed shells kept unpolarised. Lower electronic states were searched for at both minima's structures, and not at the other points. The points take a looser SCF tolerance than the default, which moved a test's energy by under 0.2 meV. Where the carrier leaves its orbital on the defect, the difference of the two curves is extended as a straight line. Levels have Kumagai and Oba's correction (Phys. Rev. B 89, 195205), and count from that method's own band edges. The ions beyond the cell are added, as a second vibration that a point charge displaces, to the relaxation energies, Huang–Rhys factors, light, barriers and cross-sections. Cross-sections follow Alkauskas, Yan and Van de Walle (Phys. Rev. B 90, 075202), on each method's anharmonic curves. All take HSE06's electron–phonon coupling with the bands within 26 meV of the edge, uncorrected for the cell's charge, and a point charge's Sommerfeld factor at HSE06's harmonic mean mass. That analysis is by our own code. There is no spin–orbit coupling, dispersion term, vibrational entropy or narrowing of the gap by vibrations.", "lab_check": {"result": "This kind missed most of the marks that were set before it was compared with measurements. Only its levels passed. The figures are HSE06's, mostly for Si, Ge and GaN, and no gate oxide or silicon nitride was checked.", "levels": "Passed in HSE06 and DD-r²SCAN, and missed in the other two. 55 of 57 were found, and missed by 0.13 eV on average (10% of the gap), and by up to 0.67. DD-r²SCAN's missed by 0.13, HISS's by 0.18 and r²SCAN's by 0.28. Differences within a host missed by 0.14 eV, which is 90% of their mean size, though those over 0.2 eV had the right sign in 93% of pairs. The only three in oxides (Ga₂O₃ and ZnO) were all about 0.4 eV too shallow (34 to 71% of their depth). HSE06's gaps of GaN and AlN are 8% too narrow, and the other hybrids' 5 to 16% too wide. Oxides' gaps may be further off.", "relaxation_energies": "Missed. 20 were too large by 0.17 eV on average (53% of the measured mean), as an offset and not a factor, and the other hybrids' were larger still. In GaN about 0.07 eV of that comes from how the measured ones are defined. Changes within a host were good to 28%, and those over 0.1 eV had the right sign in 96% of pairs. Ten phonon energies were 37% too low, largely as they leave out the ions beyond the cell.", "light": "Missed. All 16 energies were too low, by 0.45 eV on average (17%; DD-r²SCAN's missed by 12% and HISS's by 11%) and by up to 1.3 in ZnO, though changes over 0.2 eV within a host all had the right sign. Ten widths in GaN were within 11% on average, but their order was unreliable.", "cross_sections": "Missed badly. 30 of 44 got a value. The 16 that release under three times their relaxation energy were off by a median factor of 10, and by up to 10⁵. The other 14 were off by a median factor of about 6,000, and by up to 10¹⁰ or more, nearly all too low, as were all 7 at attractive centres.", "barriers": "Missed. The cross-sections' own had a value for only 11, which missed by 0.02 eV on average, or as much as their size. Of the 16 classical barriers on the curves, 8 were under 0.1 eV, and the rest were 0.12 to 2.3 eV. So a high barrier or a small cross-section here doesn't show that the real capture is slow."}, "known_error": "A random sample, of 69 levels of 25 defects, was repeated in HSE06 in a cell about twice as large, at one k-point. In gaps over 2 eV the levels moved by 0.3% of the gap on average, the relaxation energies by 1.5% of their mean and the barriers by 5% of theirs. In narrower gaps those were 1.3%, 7% and 27%, the last mostly in a few cases. Cross-sections typically moved under twofold, but at worst by over 10⁵ (in Ge). By the later, fuller set of those repeats, about one in nine distances between the minima, and one in seven Huang–Rhys factors, moved by 10% or more. Searching 26 crossings in all coordinates changed their barriers by about 20% of their mean, and lowered 5 by over 0.1 eV. In a small cell, VASP's HSE06 repeated 172 sums of the two relaxation energies to 0.3% of their mean in the wider gaps, and to 0.5% in the narrower. In one more it ended in another electronic state, and was 55% higher. A barrier that rests on an extended curve is rough. Searching 61 defects again, with three times the random moves, found a lower state at 7 of their 183 stable charges (4%).", "definitions": "Q is the mass-weighted distance along the straight line from the higher charge's minimum (x = 0) to the lower's (x = 1). A charge's relaxation energy is its energy at the other's structure above its own minimum. Its phonon energy is from the cell's curvature along Q about that minimum, and its Huang–Rhys factor counts the phonons in its relaxation. A barrier on the curves is the least classical energy at which the two states meet, with the carrier at its band's edge. Tunnelling or a crossing off the line can make a real activation energy far lower, and a repulsive centre's field adds to it. Marcus's is (released − λ)²/4λ, for the mean relaxation energy λ, where the two are within twofold. A capture is inverted if it releases more than the final charge's relaxation energy. Light's energies are vertical ones, between the level and that band's edge. They're given where they lie in the gap and both charges keep the carrier on the defect, and don't show that it glows. A width is at half height, for a Gaussian. It takes one vibration along the line for all those in the cell, and so is narrower than they would give wherever soft and stiff ones both take part. A cross-section is for direct capture by many phonons alone, into one final structure, and is the coefficient over √(3kT/m), with the density-of-states mass. It leaves out capture through excited or hydrogen-like states, other vibrations, Auger capture and light, so a real one can be far larger. The carrier is taken to be in its band, though many oxides trap holes by themselves. A host's atom between the sites, with an empty site beside it, has sometimes just swung aside by about 1 Å, with its bonds whole. A small v is a vacancy.", "notes_with_values_in_HSE06_unless_they_name_another_method": ["In this host HSE06 traps a hole with no defect, about 0.11 eV from its band's edge. So a defect binds one only by as much as its level is deeper than that.", "Some of these results are doubtful; see the notes after them."], "band_gap_eV": {"HSE06": 5.72, "DD-r²SCAN": 6.58, "HISS": 6.58, "r²SCAN": 4.59}, "level_above_valence_band_eV": {"HSE06": 0.4, "DD-r²SCAN": 0.83, "HISS": 0.86}, "distance_between_the_minima_u½Å": {"HSE06": 3.2, "DD-r²SCAN": 3.34, "HISS": 3.5}, "longest_move_of_an_atom_Å": {"HSE06": 0.26, "DD-r²SCAN": 0.23, "HISS": 0.22}, "part_of_each_relaxation_energy_from_ions_beyond_the_cell_eV": 0.28, "states": [{"charge": 1, "net_spin_μB": 1, "structure_in_HSE06": "One H lies between the sites, with 1 O at 0.97 Å. One In lies on a 7-fold site of Hf, with 7 O at 2.07 to 2.51 Å and 1 H at 2.65 Å. Those two atoms are 2.65 Å apart.", "relaxation_is_a_rough_one_from_an_extended_curve_in": "HSE06, DD-r²SCAN and HISS", "relaxation_energy_eV": {"HSE06": 1.17, "DD-r²SCAN": 1.3, "HISS": 1.36}, "phonon_energy_meV": {"HSE06": 28, "DD-r²SCAN": 28, "HISS": 28}, "Huang_Rhys_factor": {"HSE06": 35.0, "DD-r²SCAN": 40.0, "HISS": 41.0}}, {"charge": 0, "net_spin_μB": 0, "structure_in_HSE06": "One H lies between the sites, with 1 O at 0.97 Å. One In lies on a 7-fold site of Hf, with 7 O at 2.08 to 2.38 Å and 1 H at 2.59 Å. Those two atoms are 2.59 Å apart.", "relaxation_energy_eV": {"HSE06": 1.54, "DD-r²SCAN": 1.56, "HISS": 1.64}, "phonon_energy_meV": {"HSE06": 32, "DD-r²SCAN": 31, "HISS": 31}, "Huang_Rhys_factor": {"HSE06": 43.0, "DD-r²SCAN": 44.0, "HISS": 47.0}}], "electron_capture": {"reaction": "In_Hf–H_i(+1) + e⁻ → In_Hf–H_i(0)", "centre": "attractive", "energy_released_eV": {"HSE06": 5.32, "DD-r²SCAN": 5.75, "HISS": 5.72}, "Marcus's_barrier_eV": {"HSE06": "over 2.5", "DD-r²SCAN": "over 2.5", "HISS": "over 2.5"}, "emitted_light_eV": {"HSE06": 3.78, "DD-r²SCAN": 4.19, "HISS": 4.07}, "its_width_at_0_K_eV": {"HSE06": 0.63, "DD-r²SCAN": 0.61, "HISS": 0.61}, "doubts_on_the_cross_section": "In HSE06 the capture releases over three times its relaxation energy, where one vibration gives far too little, and other routes usually take over. The coupling along the line is very weak, as it is where symmetry forbids it, so other vibrations, or a band just past the edge, may carry the capture. An attractive centre often captures much faster through its hydrogen-like states.", "direct_multiphonon_cross_section_at_300_K_cm²": {"HSE06": "under 1e-24", "DD-r²SCAN": "under 1e-24", "HISS": "under 1e-24"}, "in_HSE06": {"coupling_eV_per_u½Å": 0.002, "coupling_taken_at": "In_Hf–H_i(+1)", "Sommerfeld_factor_at_300_K": 10.0}}, "hole_capture": {"reaction": "In_Hf–H_i(0) + h⁺ → In_Hf–H_i(+1)", "centre": "neutral", "energy_released_eV": {"HSE06": 0.4, "DD-r²SCAN": 0.83, "HISS": 0.86}, "barrier_rests_on_an_extended_curve_in": "HSE06, DD-r²SCAN and HISS", "barrier_on_the_curves_eV": {"DD-r²SCAN": 0.05, "HISS": 0.06}, "Marcus's_barrier_eV": {"HSE06": 0.17, "DD-r²SCAN": 0.06, "HISS": 0.07}, "absorbed_light_that_frees_the_carrier_eV": {"HSE06": 1.94, "DD-r²SCAN": 2.39, "HISS": 2.5}, "direct_multiphonon_cross_section_at_300_K_cm²": {"HSE06": 3.4e-16, "DD-r²SCAN": 1.1e-14, "HISS": 8.7e-15}, "its_range_among_the_hybrids_in_decades": 1.5, "in_HSE06": {"coupling_eV_per_u½Å": 0.04, "coupling_taken_at": "In_Hf–H_i(+1)", "Sommerfeld_factor_at_300_K": 1.0, "coefficient_at_300_K_cm³_per_s": 2.2e-09, "cross_section_cm²": {"150 K": 5.2e-17, "450 K": 8.5e-16}, "its_activation_energy_near_300_K_eV": 0.07}}, "agreement_between_methods": {"the_level_lies": {"in the gap's lower half": "HSE06, DD-r²SCAN and HISS"}, "the_lower_barrier_on_the_curves_is": {"the hole's": "HSE06, DD-r²SCAN and HISS"}, "the_electron's_capture_is": {"inverted": "HSE06, DD-r²SCAN and HISS"}, "the_hole's_capture_is": {"not inverted": "HSE06, DD-r²SCAN and HISS"}, "range_of_λ_among_the_hybrids_as_percent_of_its_mean": 10}, "atoms_in_HSE06": {"orbital_that_takes_the_carrier": "By Löwdin's projections at x = 0.5 and one k-point, which can make like atoms differ, it has 46% on O10 (mostly p) and 25% on O11 (mostly p), and 9% on the half of the atoms that is furthest from the defect.", "bonds_and_near_distances_that_change_most_Å_from_+1_to_0": ["O10–O11 2.32 → 2.75", "O10–In1 2.510 → 2.217", "O12–Hf3 2.136 → 2.244", "O13–Hf5 2.175 → 2.255", "Hf5–O10 2.109 → 2.030", "Hf2–O1 2.316 → 2.246", "Hf4–O5 2.270 → 2.207"], "columns": "atom | place at x = 0, in Å from the defect's middle | move to x = 1, in Å | moments at x = 0 and 1, in μB | Bader charges likewise", "nearest_atoms": ["H1 | 0.37 1.27 -0.03 | 0.03 -0.03 -0.01 | 0.00 0.00 | 0.59 0.59", "In1 | -0.37 -1.27 0.03 | 0.03 0.03 0.06 | 0.01 0.00 | 2.04 2.05", "O1 | 0.79 0.52 -0.48 | 0.02 0.01 -0.08 | 0.01 0.00 | -1.30 -1.30", "O2 | 1.40 2.93 0.33 | 0.01 0.00 0.00 | 0.00 0.00 | -1.37 -1.37", "O3 | 1.47 -2.14 0.38 | 0.03 -0.04 -0.07 | 0.03 0.00 | -1.32 -1.34", "O4 | -1.02 -2.65 -1.42 | 0.01 0.02 0.02 | 0.00 0.00 | -1.38 -1.38", "O5 | -1.82 0.01 1.05 | -0.11 -0.01 -0.01 | 0.02 0.00 | -1.38 -1.40", "O6 | -1.44 -2.73 1.27 | -0.01 -0.01 0.00 | 0.00 0.00 | -1.38 -1.39", "O7 | -0.94 2.58 -1.36 | 0.00 0.01 -0.01 | 0.00 0.00 | -1.41 -1.42", "O8 | -1.43 -0.05 -1.65 | -0.01 0.01 0.00 | 0.00 0.00 | -1.39 -1.39", "Hf1 | 2.73 1.51 -0.39 | 0.01 0.01 -0.01 | 0.00 0.00 | 2.76 2.76", "O9 | -1.39 2.53 1.23 | 0.03 -0.04 0.01 | 0.00 0.00 | -1.41 -1.42", "O10 | 0.45 -0.47 2.26 | 0.00 0.02 -0.26 | 0.59 0.00 | -0.97 -1.35", "Hf2 | 0.10 1.06 -2.62 | 0.00 0.00 -0.01 | 0.00 0.00 | 2.77 2.77", "Hf3 | -0.83 1.11 2.68 | 0.08 -0.09 0.00 | 0.00 0.00 | 2.76 2.76", "Hf4 | -2.96 -1.56 2.22 | 0.00 0.01 0.00 | 0.00 0.00 | 2.78 2.78", "Hf5 | 2.23 -1.59 2.26 | -0.09 0.05 -0.04 | 0.01 0.00 | 2.77 2.77", "O11 | 0.08 0.27 4.43 | -0.09 0.12 0.15 | 0.29 0.00 | -1.19 -1.36", "O12 | -1.83 2.58 3.87 | 0.00 0.01 -0.01 | 0.00 0.00 | -1.41 -1.41", "O13 | 3.31 -2.61 3.85 | -0.02 0.01 0.00 | 0.00 0.00 | -1.41 -1.41"]}, "curves_in_HSE06": {"columns": "x | Q in u½Å | the cell's energy in eV above its own minimum, of In_Hf–H_i(+1) | of In_Hf–H_i(0). Brackets mark a point that the curve leaves out, as one charge's electrons are changing their state there or before it, and a dash one that wasn't obtained.", "points": ["-1.41 | -4.50 | 2.641 | (8.095)", "-1.08 | -3.46 | 1.435 | 5.937", "-0.40 | -1.29 | 0.169 | 2.535", "0.00 | 0.00 | 0.000 | 1.256", "0.25 | 0.80 | 0.056 | 0.699", "0.50 | 1.60 | 0.206 | 0.309", "0.75 | 2.40 | (0.392) | 0.077", "1.00 | 3.20 | (0.448) | 0.000", "1.34 | 4.28 | (0.588) | 0.142", "1.69 | 5.41 | (1.033) | 0.610", "2.03 | 6.51 | (1.815) | 1.420", "2.37 | 7.60 | (2.996) | 2.631"]}, "host_crystal": {"primitive_cell_Å": ["5.1136 0.0000 -0.0068", "0.0000 5.1816 0.0000", "-0.8647 0.0000 5.2237"], "supercell_matrix": [[-1, 2, -1], [1, 2, 1], [2, -1, -1]], "nearest_image_Å": 12.4, "means_over_directions_in_r²SCAN": {"optical_permittivity": 4.55, "static_permittivity": 17.6, "mean_longitudinal_optical_phonon_meV": 83}, "masses_of_one_band_and_valley_in_HSE06": {"electron": {"density_of_states": 1.6, "harmonic_mean": 1.3}, "hole": {"density_of_states": 3.1, "harmonic_mean": 2.7}}}, "notes_on_the_results": {"notes_with_values_in_HSE06_unless_they_name_another_method": ["In r²SCAN a carrier spread over the cell on relaxing, so there are no values.", "With no defect, this host traps two holes in HSE06 as an O–O bond, and this level is little deeper than that, if at all. "]}, "run_times": ["HSE06 relaxation and search for lower electronic states in our DFT code, 3 runs (145 atoms): 28 to 38 s each on one H100.", "HSE06 in our DFT code: both charges' relaxations, the points of both curves, and the searches for lower electronic states (145 atoms): 276 s on one H100.", "HSE06 relaxation of the perfect supercell, and band edges in the primitive cell, in our DFT code (144 atoms): 19 s on one H200.", "HSE06 electron–phonon couplings with the band edges in our DFT code (145 atoms): 129 s on one H100.", "DD-r²SCAN in our DFT code: both charges' relaxations, the points of both curves, and the searches for lower electronic states (145 atoms): 364 s on one H100.", "DD-r²SCAN relaxation of the perfect supercell, and band edges in the primitive cell, in our DFT code (144 atoms): 17 s on one H200.", "HISS in our DFT code: both charges' relaxations, the points of both curves, and the searches for lower electronic states (145 atoms): 551 s on one H100.", "HISS relaxation of the perfect supercell, and band edges in the primitive cell, in our DFT code (144 atoms): 49 s on one H200.", "r²SCAN in our DFT code: both charges' relaxations, the points of both curves, and the searches for lower electronic states (145 atoms): 1,202 s on 32 vCPUs (Intel Xeon 6975P-C).", "r²SCAN relaxation of the perfect supercell, and band edges in the primitive cell, in our DFT code (144 atoms): 20 s on 32 vCPUs (AMD EPYC)."]}